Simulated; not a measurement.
{"material": "amorphous Si₉₅La₅ oxide", "nominal_atomic_percent": {"La": 1.68, "O": 66.39, "Si": 31.93}, "how_its_cells_were_made": "The learned potential PET-MAD-S 1.6 cooled 6 melts of about 101 atoms (starting temperature 4400 to 4500 K) at 96 to 99 K/ps, with its pressure corrected to DFT's, to 45% of their starting temperature, and then to 300 K in a few ps. VASP, in r²SCAN+rVV10 without spin, then relaxed each glass's atoms and volume at 0 K. Springs kept the hot anions from pairing. So fast a quench leaves more disorder than a real glass has, and the composition may really crystallise or unmix.", "cell": "Number 5 of 6. One cell's values scatter about the glass's.", "atoms_in_the_cell": {"O": 66, "Si": 33}, "structure": {"method": "A learned potential's quench, last relaxed in r²SCAN+rVV10 by our DFT code.", "cubic_cell_side_angstrom": 11.302, "positions_angstrom": {"O": [[0.12, 1.2, 4.47], [2.12, 9.7, 6.76], [5.79, 8.64, 8.43], [2.14, 7.39, 2.31], [4.17, 3.1, 5.13], [10.98, 7.08, 3.03], [7.05, 8.8, 6.12], [10.74, 3.34, 5.99], [8.48, 2.65, 0.99], [4.61, 6.4, 1.57], [1.08, 4.96, 2.09], [8.41, 10.25, 4.41], [9.52, 6.17, 9.99], [6.81, 6.77, 11.11], [1.13, 5.08, 7.15], [6.56, 10.91, 9.42], [1.67, 2.58, 3.01], [2.45, 7.2, 6.2], [1.99, 6.92, 8.86], [6.85, 3.7, 5.08], [10.84, 5.78, 5.19], [10.42, 2.98, 2.73], [6.48, 0.93, 1.45], [6.75, 7.83, 2.21], [9.09, 1.34, 5.3], [7.26, 9.34, 0.13], [8.25, 4.42, 2.98], [10.47, 7.84, 8.23], [8.94, 0.59, 2.53], [10.97, 1.16, 7.26], [8.01, 7.21, 7.98], [2.59, 5.87, 11.28], [11.28, 10.29, 8.62], [2.46, 9.18, 4.22], [3.44, 9.58, 1.67], [9.76, 4.9, 0.93], [8.89, 9.66, 9.38], [4.34, 10.72, 7.85], [1.55, 2.71, 0.42], [6.94, 1.13, 3.96], [5.93, 3.19, 2.68], [3.67, 5.38, 7.67], [9.83, 5.31, 7.56], [3.08, 0.57, 5.75], [5.0, 4.78, 10.99], [0.14, 6.83, 0.51], [4.37, 7.19, 10.09], [2.26, 8.58, 10.86], [6.04, 5.71, 3.64], [2.21, 11.28, 0.07], [4.35, 10.01, 10.41], [4.5, 7.94, 3.54], [0.27, 0.85, 1.62], [9.0, 7.49, 0.91], [0.3, 8.35, 5.33], [5.77, 6.6, 6.64], [0.28, 1.15, 10.06], [6.13, 5.64, 8.91], [5.55, 1.42, 6.04], [9.15, 7.8, 4.9], [9.42, 9.76, 6.78], [5.66, 3.84, 7.3], [2.04, 0.59, 8.2], [4.48, 1.05, 3.46], [8.49, 0.29, 11.15], [3.44, 4.0, 1.67]], "Si": [[9.25, 3.74, 1.9], [10.58, 1.75, 5.79], [0.46, 0.53, 8.55], [8.53, 9.14, 5.56], [4.21, 1.45, 5.04], [2.75, 7.15, 10.26], [2.93, 11.04, 7.15], [9.43, 6.6, 8.44], [0.23, 1.81, 2.96], [7.81, 10.38, 10.32], [8.4, 0.51, 4.08], [2.29, 6.17, 7.45], [5.64, 3.05, 5.93], [3.07, 9.89, 0.1], [5.27, 5.37, 7.58], [5.23, 10.06, 9.03], [5.51, 6.96, 2.78], [10.96, 4.85, 6.49], [10.64, 7.26, 4.6], [8.11, 1.09, 1.19], [3.12, 8.54, 2.9], [5.89, 1.57, 2.82], [1.86, 8.6, 5.62], [10.01, 9.39, 8.24], [7.46, 7.88, 0.77], [1.08, 1.15, 0.2], [6.64, 7.8, 7.32], [9.92, 6.35, 0.23], [6.76, 4.27, 3.57], [5.59, 6.13, 10.31], [0.8, 6.55, 1.98], [3.88, 5.22, 0.76], [1.89, 3.59, 1.78]]}}, "density": {"method": "The volume that VASP's r²SCAN+rVV10 gave after the learned potential's quench.", "known_error": "It was 4% from the measured density (root mean square) in 45 oxide glasses and dense films.", "g_per_cm3": 2.28}, "thermal_conductivity": {"method": "Calculated by the harmonic theory of Allen and Feldman, in r²SCAN+rVV10 without spin, by our plane-wave PAW DFT code. That relaxed the cell's atoms again at its volume, to 0.003 eV/Å, and found its force constants by perturbation theory, at 500 eV and Γ. They were interpolated to 4×4×4 wavevectors, with the long-ranged forces of the Born charges. A mode's diffusivity sums its couplings to the others by the heat flux, and we gave that sum's delta function a Gaussian's standard deviation of 1.5 meV, which is four spacings of the lower half of the modes. The modes have Bose–Einstein statistics, and the structure is frozen at every temperature. Anharmonicity, the long free paths of sound waves, any electrons' heat and a film's interfaces are left out.", "known_error": "It usually reads low, and it failed its check on films. For about 55 bulk oxide glasses at room temperature, it gave a median 0.8 of the measured value, and 0.65 to 1.1 for eight in ten. About a quarter of those were measured as diffusivities, which we multiplied by our own heat capacities. For 19 oxide and nitride films the median was 0.8 too, but that range was 0.5 to 1.6, and it predicted the changes between one laboratory's films no better than assuming none. In–Zn and In–Ga–Zn oxides read 0.45 to 0.75, and no oxide of Hf or Zr could be checked. Other temperatures are nearly unchecked, and the cold values can be much lower still, as Si₃N₄'s was at 100 K.", "at_300_k_w_per_m_k": 0.95, "along_x_y_and_z_at_300_k_w_per_m_k": [0.926, 0.93, 0.992], "by_temperature_w_per_m_k": {"100 K": 0.454, "150 K": 0.645, "200 K": 0.779, "250 K": 0.877, "300 K": 0.95, "400 K": 1.05, "500 K": 1.11, "600 K": 1.15}}, "dielectric_response": {"method": "Perturbation theory in r²SCAN+rVV10 by our DFT code, on a shifted 2×2×2 mesh, with the ions' part from the harmonic modes at Γ. One soft mode can dominate that part in a cell.", "known_error": "These weren't themselves checked against measurements. In 356 oxide cells both constants were a median 2% above those of a method in VASP, whose static constant erred by about 25% against measured oxides. That one was 1.6 to 1.8 times too high for five of nine films with much La or Zr, and only 0.4 to 0.6 of the four highest measured constants, those of Nb₂O₅, SrTa₂O₆, LaLuO₃ and a bismuth borate.", "electronic_dielectric_constant": 2.17, "static_dielectric_constant": 3.84, "mean_born_charges_e": {"O": -1.6, "Si": 3.2}}, "run_times": ["r²SCAN+rVV10 relaxation, perturbation theory with a field and Allen–Feldman sums in our DFT code (99 atoms): 391 s on 16 vCPUs (AMD EPYC)."]}